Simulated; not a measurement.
{"formula": "C12H12CoN2O6V2", "space_group": "P-1", "property": "band gap and magnetic moments under pressure", "method": {"name": "r²SCAN+rVV10, from cells of slightly less and more volume with the shape and atoms relaxed, at 0 K", "program": "dft", "known_error": "In our tests of r²SCAN on nine mostly stiff crystals without moments, the gap's dE/d ln V was on average 1.0 eV from the measured one and its dE/dP 7 meV per GPa, though a soft crystal's error per GPa can be many times that, and those tests say nothing of a magnet's slopes."}, "notes": ["The remaining notes are on the crystal's structure and ground state.", "Without a U, the gap in r²SCAN+rVV10 of a compound with moments on an open d shell can be several times too narrow.", "r²SCAN+rVV10 can choose the wrong magnetic order, or give one to a crystal that really has none."], "caution": "Some of these results are doubtful; see the notes after them.", "structure": {"cell": {"a": 8.235, "b": 8.358, "c": 10.983, "alpha": 93.42, "beta": 93.44, "gamma": 106}, "sites": [["N", "2i", 0.183, 0.4611, 0.2335], ["N", "2i", 0.1901, 0.2251, 0.8839], ["H", "2i", 0.0221, 0.2782, 0.6478], ["H", "2i", -0.004, 0.5584, 0.1618], ["H", "2i", 0.0383, 0.1194, 0.2848], ["H", "2i", 0.0377, 0.9476, 0.0961], ["H", "2i", 0.0384, 0.7055, 0.5981], ["H", "2i", 0.129, 0.9573, 0.4788], ["H", "2i", 0.2524, 0.7229, 0.6418], ["H", "2i", 0.3413, 0.9749, 0.5213], ["H", "2i", 0.3636, 0.3717, 0.323], ["H", "2i", 0.3657, 0.5356, 0.521], ["H", "2i", 0.4195, 0.3831, 0.8481], ["H", "2i", 0.4422, 0.2209, 0.655], ["Co", "2i", 0.1884, 0.3455, 0.0611], ["V", "2i", 0.2629, 0.7423, 0.9865], ["V", "2i", 0.4237, 0.0792, 0.1818], ["C", "2i", 0.0661, 0.0867, 0.8459], ["C", "2i", 0.0672, 0.9908, 0.7392], ["C", "2i", 0.0677, 0.6485, 0.35], ["C", "2i", 0.0766, 0.5567, 0.2432], ["C", "2i", 0.1673, 0.7461, 0.5693], ["C", "2i", 0.1736, 0.6456, 0.4533], ["C", "2i", 0.2035, 0.0361, 0.6668], ["C", "2i", 0.2141, 0.9339, 0.5522], ["C", "2i", 0.2832, 0.4543, 0.3329], ["C", "2i", 0.2823, 0.5445, 0.443], ["C", "2i", 0.3205, 0.2714, 0.8141], ["C", "2i", 0.3316, 0.181, 0.7063], ["O", "2i", 0.0563, 0.72, 0.9645], ["O", "2i", 0.2962, 0.5552, -0.0054], ["O", "2i", 0.3031, 0.1898, 0.1204], ["O", "2i", 0.3415, 0.8629, 0.1263], ["O", "2i", 0.3648, 0.8436, 0.8638], ["O", "2i", 0.4281, 0.1022, 0.3288]], "relaxed_in": "r²SCAN+rVV10", "starting_structure": "a measured one from the Crystallography Open Database"}, "values": {"gap_slope_with_pressure_meV_per_GPa": -27.2, "gap_slope_with_log_volume_eV": 0.42, "least_direct_gap_slope_with_log_volume_eV": 0.4, "log_moment_slope_with_log_volume": 0.02, "hydrostatic_bulk_modulus_GPa": 15.4}, "ground_state": {"method": "r²SCAN+rVV10", "program": "dft", "energy_above_hull_meV_per_atom": 154, "band_gap_eV": 1.43, "magnetic_order": "antiferromagnetic"}, "notes_on_the_results": {"notes": ["With 2% less and more volume (steps of 0.02 in ln V), and the shape and atoms relaxed, in the same magnetic order, the pressure changes by +0.33 and −0.29 GPa, which is a bulk modulus of 15.4 GPa. Each 1% of volume changes a by 0.51%, b by 0.15% and c by 0.47%, and the angles too.", "The r²SCAN+rVV10 gap changes by −8 meV when squeezed and by +9 meV when stretched, so dE/d ln V is 0.42 eV and dE/dP is −27.2 meV per GPa.", "The gap stays direct, so the least direct gap has nearly the same slope.", "The integral of the spin density's size, which is 0.09 μB per atom, changes by −0.05% when squeezed and by +0.03% when stretched, so d ln m/d ln V is 0.02.", "A slope of under 1 eV in the volume is within the method's error, so even its sign is unsure.", "The remaining notes are on the crystal's structure and ground state.", "Its volume ends 5% smaller than in the measured structure from which it began."]}, "run_times": {"this_property": ["r²SCAN+rVV10 relaxation in a fixed cell, 11 runs (70 atoms, 60 k-points, spin-polarised): from 9.0 min (6 steps) to 28 min (10 steps) on 16 vCPUs (Intel Xeon), summing to 3.0 h.", "r²SCAN+rVV10 single point with band energies, 3 runs (70 atoms, 60 k-points, bands at 37 k-points, spin-polarised): 2.3 to 3.8 min each on 16 vCPUs (Intel Xeon), summing to 9.8 min.", "Together these used 51 vCPU-hours."]}}